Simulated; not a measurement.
{"series": "Crystals of In with 1 ligand bound by 1 Cl, 2 ligands bound by 1 N and 1 O", "what_changes": "the ligands, or the crystal's form", "about": "These values are gathered from the members' own records, and the series may have further members that aren't given here. A pair of members is compared in the methods that have both. The methods disagree on it if two put it in opposite orders, each by more than any stated margin, and it's otherwise too close to tell if one is within that margin. Signs are counted likewise. A percentage is null where the mean size is within the margin. Agreement between methods doesn't show that they're right.", "quantities": [{"quantity": "the static energy of sublimation, in kJ/mol", "methods_and_checks": ["Plane-wave PAW DFT in VASP 6.6.1, at 520 eV, without spin–orbit coupling. rev-vdW-DF2 relaxed the crystal, with its cell and in its starting symmetry unless a mode at Γ proved clearly unstable, and the free molecule. r²SCAN-D4, r²SCAN+rVV10 and, in all but the dearest crystals, PBE0-D4 are single points on those structures. The compound is taken to stay this crystal and to evaporate whole: melting, other crystal forms, the loss of a ligand and decomposition weren't calculated, so a value doesn't show that it can be sublimed. In a check against measurements, rev-vdW-DF2 met our marks for enthalpies and temperatures, but missed our mark for changes between like compounds. They're mostly halides, carbonyls, cyclopentadienyls and β-diketonates, with no amide or alkoxide. Some vibrations, single points and gases' shapes were redone after its first scores. On 69 measured crystals the enthalpy's mean error was 13% in rev-vdW-DF2, 13% in r²SCAN-D4, 19% in r²SCAN+rVV10 and 11% in PBE0-D4, with biases of +8%, +3%, +17% and +3%. Part of that is the measurements', as two of one compound differ by 13% on average, in the 39 that have several. In rev-vdW-DF2 the change between 92 like pairs was off by 14 kJ/mol (81% of its mean size), with the right sign in 40 of the 53 changes of 10 kJ/mol or more. On 29, the kelvins at which a measured pressure is reached were off by 8%, 12%, 8% and 12%, in that order of methods, and the pressures by a mean 1.0, 1.6, 1.0 and 1.7 powers of ten. For the 16 metal-organics, hypothetical packings included, log10 of the calculated pressure over the measured one averaged +1.2, +1.9, +0.1 and +2.4, and 9 M(acac)3's entropies of sublimation were 12 to 20% too high, which r²SCAN+rVV10's high enthalpies offset. Hypothetical packings were off by 24% in 25 enthalpies and 15% in 6 temperatures, in rev-vdW-DF2. The worst temperature, ZrBr4's, was off by -44%."], "members": [{"member": "In(dmap)2Cl (dmap is CN(C)CC(C)[O-]) in P-1, hypothetical, packed as its analogue in COD 7051961", "rev-vdW-DF2": 113.9, "r²SCAN-D4": 104.1, "r²SCAN+rVV10": 118.9, "PBE0-D4": 101.0}, {"member": "In(C10H18NO2)2Cl (C10H18NO2 is CCOCCCN=C(C)C=C(C)[O-]) in P2_1/c, hypothetical, packed as its analogue in COD 7056887", "rev-vdW-DF2": 182.9, "r²SCAN-D4": 164.7, "r²SCAN+rVV10": 189.7, "PBE0-D4": 157.0}], "agreement": {"margin": 2.0, "all methods": {"on_each_member's_sign": {"agree": 2, "disagree": 0}, "on_each_pair's_order": {"agree": 1, "disagree": 0}}, "r²SCAN-D4 against rev-vdW-DF2": {"on_each_member's_sign": {"agree": 2, "disagree": 0}, "on_each_pair's_order": {"agree": 1, "disagree": 0}, "mean_difference": -14.0, "mean_absolute_difference_as_percent_of_the_mean_size": 9.4, "mean_absolute_difference_in_changes_between_members_as_percent_of_their_mean_size": 12.2}, "r²SCAN+rVV10 against rev-vdW-DF2": {"on_each_member's_sign": {"agree": 2, "disagree": 0}, "on_each_pair's_order": {"agree": 1, "disagree": 0}, "mean_difference": 5.9, "mean_absolute_difference_as_percent_of_the_mean_size": 4.0, "mean_absolute_difference_in_changes_between_members_as_percent_of_their_mean_size": 2.6}, "PBE0-D4 against rev-vdW-DF2": {"on_each_member's_sign": {"agree": 2, "disagree": 0}, "on_each_pair's_order": {"agree": 1, "disagree": 0}, "mean_difference": -19.4, "mean_absolute_difference_as_percent_of_the_mean_size": 13.1, "mean_absolute_difference_in_changes_between_members_as_percent_of_their_mean_size": 18.8}}}]}